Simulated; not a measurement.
{"formula": "Co4Ga3Al", "space_group": "P4/mmm", "property": "phonon-limited electrical resistivity", "method": {"name": "An attempt at harmonic phonons and their coupling to the electrons by linear response in r²SCAN, without spin–orbit coupling, and then at the Boltzmann equation, whose result our own script scales to the converged plasma energy", "program": "dft", "known_error": "In our tests it gave 0.35 to 1.6 times the measured resistivities of 37 compounds, and typically 0.85 times."}, "notes": ["Ga and Al are ordered here on sites with like surroundings, over which a real sample may mix them at random. The resistivity is the ordered model's. Scattering by disorder is left out, and can far outweigh the phonons', so the disordered alloy's may be many times higher.", "The remaining notes are on the crystal's structure and ground state.", "r²SCAN can give a metal moments that are too large, or that the real one lacks, and can choose the wrong order."], "caution": "Some of these results are doubtful; see the notes after them.", "values": {"resistivity_300K_microohm_cm": null}, "structure": {"cell": {"a": 2.872, "c": 11.195}, "sites": [["Co", "2g", 0, 0, 0.1257], ["Co", "2g", 0, 0, 0.3747], ["Ga", "1c", 0.5, 0.5, 0], ["Ga", "2h", 0.5, 0.5, 0.2513], ["Al", "1d", 0.5, 0.5, 0.5]], "relaxed_in": "r²SCAN", "starting_structure": "a calculated one from the Alexandria database"}, "ground_state": {"method": "r²SCAN", "program": "dft", "energy_above_hull_meV_per_atom": 0, "magnetic_order": "antiferromagnetic"}, "notes_on_the_results": {"notes": ["No value is given. The ground state has moments, which a run in PBEsol didn't keep, and this calculation is of the crystal without them.", "The run's numbers follow all the same. They may be far off.", "The DFT code relaxed the crystal again in r²SCAN, where its volume is 0.9% smaller and its cell's proportions change by 3%. Linear response gave its harmonic phonons and their coupling to the electrons, on a mesh that stands for a supercell 11 Å wide. The electrons' smearing of 0.4 eV, with which the phonons were calculated, can hide a weak charge-density wave. For the sums over the Fermi surface, the phonons and their coupling were interpolated onto a much denser mesh.", "By the Boltzmann equation, phonons give a perfect crystal 6.13 μΩ cm at 300 K, as the inverse of its mean conductivity. It is 5.73 in the plane of a and b, and 7.11 along c.", "Carriers, in r²SCAN: a plasma energy of 3.87 eV, 0.39 states per eV per atom at the Fermi level, and a root mean square speed of 0.41 × 10⁶ m/s. The plasma energy is a root mean square over directions. It is 4.02 in the plane of a and b, and 3.56 along c.", "Scattering: λ = 0.09, and λ_tr = 0.08 with each collision counted by how much it turns the current. Half of λ_tr comes from phonons under 24.3 meV. The lifetime, by Drude's formula, is 53.3 fs.", "In μΩ cm, the resistivity is 1207 λ_tr over the square of the plasma energy in eV, times 0.92 for how fully 300 K excites the phonons, and times 0.98 for the rest: the current favours the states that scatter least, and the bands change within kT of the Fermi level. With only the temperature and the phonons' excitation changed, as in Ziman's formula, it rises by 0.386% per K at 300 K, and falls to 0.66 μΩ cm at 77 K, where that formula errs high. Half of the resistivity at 77 K comes from phonons under 21.7 meV.", "The mean free path, weighted by the current, is 41.6 nm. A square wire 8 nm wide along a, the best of three directions at right angles, would have 36.0 μΩ cm, if its walls scatter every electron diffusely. Wires in other directions may differ: in our two tests on cubic metals, they gave up to 7% more in NiAl, and about twice as much in ReO₃.", "By Drude's formula, the resistivity is scaled from the plasma energy on the Fermi surface's mesh to the converged one. The mean free path isn't scaled, and its change with the mesh isn't given. With an eighth of the points on the mesh for the Fermi surface, the resistivity comes out 2% lower, and changes by up to 2% along single directions, and the wire's differs by under 1%. The full mesh's density of states is within 3% of the converged one. The phonons' own mesh wasn't refined. At q = (0, 0, 0.5), q = (0.5, 0, 0.5) and q = (0.5, 0.5, 0.5) in the reciprocal axes of the cell that is given, where a distortion would double the primitive cell, the phonons are merely interpolated, so an instability there could be missed."]}, "run_times": {"this_property": ["r²SCAN single point, 2 runs (8 atoms): 6 s (98 k-points) and 12 s (864 k-points) on 4 vCPUs (AMD EPYC).", "r²SCAN relaxation (8 atoms, 392 k-points, 6 steps): 16 s on 4 vCPUs (AMD EPYC).", "r²SCAN DFPT electron–phonon coupling with its ground state, Boltzmann resistivity and Eliashberg equations (8 atoms, 432 k-points, 16-point q-mesh, 8,192-point fine k- and q-mesh): 13 min on 60 vCPUs (AMD EPYC).", "Together these used 13 vCPU-hours."]}}